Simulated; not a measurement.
{"formula": "LuAuGe", "space_group": "P6_3mc", "property": "Bader charges", "method": {"name": "r²SCAN, with Bader's analysis of the density", "program": "our DFT code", "known_error": "In our tests on over 100 crystals, our DFT code's and VASP's mean charges of an element differed by 0.01 e in the median, and by about 0.3 e at most, in perchlorates, where our DFT code's match a calculation with all the electrons."}, "notes": ["A Bader charge is not an oxidation state: in a salt it's usually smaller, and in an alloy it also counts how the atoms share the space.", "Our own script averages the atoms' charges, and gives any maximum of the density on a bond between two like atoms of a non-metal or metalloid to those atoms.", "Electrons between the atoms, as in an electride, count as an atom's unless the density has a maximum there.", "The values leave out spin–orbit coupling."], "values": {"mean_charges_e": {"Lu": 1.73, "Au": -1.24, "Ge": -0.49}, "mean_basin_volumes_Å3": {"Lu": 14.7, "Au": 25.1, "Ge": 20.1}}, "structure": {"cell": {"a": 4.394, "c": 7.151}, "sites": [["Lu", "2a", 0, 0, 0], ["Au", "2b", "1/3", "2/3", 0.2015], ["Ge", "2b", "1/3", "2/3", 0.7957]], "relaxed_in": "r²SCAN", "starting_structure": "a measured one from the Crystallography Open Database"}, "ground_state": {"method": "r²SCAN", "program": "our DFT code", "energy_above_hull_meV_per_atom": 0, "magnetic_order": "none"}, "run_times": {"this_property": ["Our DFT code, r²SCAN single point with Bader charges (6 atoms, 847 k-points): 21 s on 4 vCPUs (AMD EPYC)."]}}